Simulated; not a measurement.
{"formula": "HfTiCoIr", "space_group": "F-43m", "property": "Mössbauer parameters", "of": {"nucleus": "193Ir"}, "method": {"name": "r²SCAN", "program": "dft", "known_error": "In our tests its isomer shifts missed 7 measured ones by 0.12 mm/s on average, of a range of 2.5, but none was in an alloy."}, "notes": ["The parameters are for atoms at rest. They are calculated with harder PAW data than usual. Velocities are for the γ ray of 73 keV.", "The hyperfine field rests on the calculated magnetic order, leaves out its orbital and dipolar parts, which can be as large, and isn't given as a value. It has hardly been tested at this nucleus, and may be several times off.", "The isomer shift is against Ir metal, from the density at the nucleus by a straight line that is fitted to the measured shifts of 7 sites. So few sites make the known error itself unsure, and five of them are complex ions, which we calculated in salts of our own choice.", "The values leave out spin–orbit coupling.", "The remaining notes are on the crystal's structure and ground state.", "r²SCAN puts the magnetic metals Cr, Fe and Co too low in energy beside many of their compounds, so one that has been made can seem unstable, most of all where that element is among its competing phases.", "r²SCAN can give a metal moments that are too large, or that the real one lacks, and can choose the wrong order."], "values": {"sites": {"Ir": {"isomer_shift_mm_per_s": 2.11, "quadrupole_splitting_mm_per_s": 0, "contact_hyperfine_field_T": null}}}, "structure": {"cell": {"a": 6.295}, "sites": [["Hf", "4a", 0, 0, 0], ["Ti", "4b", 0.5, 0.5, 0.5], ["Co", "4c", 0.25, 0.25, 0.25], ["Ir", "4d", 0.75, 0.75, 0.75]], "relaxed_in": "r²SCAN", "starting_structure": "a calculated one from the Alexandria database"}, "ground_state": {"method": "r²SCAN", "program": "dft", "energy_above_hull_meV_per_atom": 30, "magnetic_order": "ferromagnetic"}, "notes_on_the_results": {"notes": ["At Ir the calculation gives a contact hyperfine field of +109.5 T, counted as positive along the crystal's net spin moment.", "By Löwdin's projections, Ir's d orbitals hold 7.94 electrons. These counts move charge from anions to cations, so they compare only between sites with like neighbours, and to about 0.03 electron."]}, "run_times": {"this_property": ["r²SCAN single point with electric field gradients (4 atoms, 25×25×25 k-mesh, spin-polarised, 800 eV cutoff): 91 s on 16 vCPUs (AMD EPYC).", "r²SCAN single point with electric field gradients (4 atoms, 18×18×18 k-mesh, spin-polarised, 800 eV cutoff): 2.4 min on 4 vCPUs (AMD EPYC).", "r²SCAN single point (4 atoms, 3,456 k-points, spin-polarised): 60 s on 4 vCPUs (AMD EPYC).", "Together these used 38 vCPU-minutes."]}}